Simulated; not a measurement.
{"formula": "NaBaSc(BO3)2", "space_group": "R-3", "property": "spin–orbit splittings at the band edges", "method": {"name": "r²SCAN with spin–orbit coupling", "program": "dft", "known_error": "In our tests on 11 semiconductors with no atom heavier than tellurium, r²SCAN's split-off energies were typically 5% under the measured ones (in Carrier and Wei, arXiv:cond-mat/0403409), while its gaps are usually too narrow, and its spin splittings have had only one test against measurement (Sakano et al., arXiv:1205.3005)."}, "notes": ["The bands, and so the gap, were made self-consistent with spin–orbit coupling, with no atom moved.", "The crystal has an inversion, which with time reversal keeps every level twofold, so no band's spins are split.", "The remaining notes are on the crystal's structure and ground state.", "The gap in r²SCAN is typically 20 to 30% too narrow, by our tests."], "structure": {"cell": {"a": 5.242, "c": 34.639}, "sites": [["Na", "6c", 0, 0, 0.1235], ["Ba", "6c", 0, 0, 0.3969], ["Sc", "3a", 0, 0, 0], ["Sc", "3b", 0, 0, 0.5], ["B", "6c", 0, 0, 0.204], ["B", "6c", 0, 0, 0.2972], ["O", "18f", 0.0311, 0.5152, 0.37], ["O", "18f", 0.0336, 0.4703, 0.8702]], "relaxed_in": "r²SCAN", "starting_structure": "a calculated one from the Materials Project"}, "values": {"r²SCAN_gap_without_the_coupling_eV": 4.63, "r²SCAN_gap_with_the_coupling_eV": 4.63, "valence_top_at": "Γ", "conduction_bottom_at": "Γ", "valence_spin_splitting_meV": 0, "valence_spin_splitting_coefficient_α_eV_Å": 0, "conduction_spin_splitting_meV": 0, "conduction_spin_splitting_coefficient_α_eV_Å": 0}, "ground_state": {"method": "r²SCAN", "program": "dft", "energy_above_hull_meV_per_atom": 0, "magnetic_order": "none"}, "notes_on_the_results": {"notes": ["Without the coupling, neither edge is a threefold level that lies clear of the other bands, so no split-off energy is given."]}, "run_times": {"this_property": ["r²SCAN+SOC single point with band energies (22 atoms, 49 k-points, with a search for the band edges over many further k-points): 16 s on 16 vCPUs (AMD EPYC)."]}}